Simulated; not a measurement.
{"formula": "Nb3Rh2Pt3", "space_group": "Pmmm", "property": "Bader charges", "method": {"name": "r²SCAN, with Bader's analysis of the density", "program": "our DFT code", "known_error": "In our tests on over 100 crystals, our DFT code's and VASP's mean charges of an element differed by 0.01 e in the median, and by about 0.3 e at most, in perchlorates, where our DFT code's match a calculation with all the electrons."}, "notes": ["Sites are numbered by element in the order of the structure's list, and are given only where an element's atoms differ by 0.05 e or more.", "A Bader charge is not an oxidation state: in a salt it's usually smaller, and in an alloy it also counts how the atoms share the space.", "Our own script averages the atoms' charges, and gives any maximum of the density on a bond between two like atoms of a non-metal or metalloid to those atoms.", "Electrons between the atoms, as in an electride, count as an atom's unless the density has a maximum there.", "The values leave out spin–orbit coupling."], "values": {"mean_charges_e": {"Nb": 1.26, "Rh": -0.55, "Pt": -0.89}, "charges_of_unlike_sites_e": {"Nb1": 1.03, "Nb2": 1.37, "Pt1": -0.66, "Pt2": -1.33, "Pt3": -0.69}, "mean_basin_volumes_Å3": {"Nb": 12.8, "Rh": 16.0, "Pt": 18.0}}, "structure": {"cell": {"a": 3.912, "b": 3.961, "c": 8.035}, "sites": [["Nb", "1a", 0, 0, 0], ["Nb", "2s", 0.5, 0, 0.2514], ["Rh", "2r", 0, 0.5, 0.2519], ["Pt", "1c", 0, 0, 0.5], ["Pt", "1f", 0.5, 0.5, 0], ["Pt", "1h", 0.5, 0.5, 0.5]], "relaxed_in": "r²SCAN", "starting_structure": "a calculated one from the Alexandria database"}, "ground_state": {"method": "r²SCAN", "program": "our DFT code", "energy_above_hull_meV_per_atom": 60, "magnetic_order": "none"}, "run_times": {"this_property": ["Our DFT code, r²SCAN single point with Bader charges (8 atoms, 700 k-points): 62 s on 4 vCPUs (Intel Xeon)."]}}